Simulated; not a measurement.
{"formula": "PbUZrO6", "space_group": "P-31c", "property": "band gap", "method": {"name": "HSE06, without phonons or spin–orbit coupling, but for the values that name the coupling", "program": "dft", "known_error": "In our three tests on gaps that end in an empty f level, HSE06 without spin–orbit coupling lay 0 to 1.1 eV above the measured optical gap."}, "notes": ["The change that spin–orbit coupling makes to the gap is from HSE06 made self-consistent with it."], "structure": {"cell": {"a": 5.693, "c": 10.229}, "sites": [["Pb", "2b", 0, 0, 0], ["U", "2c", "1/3", "2/3", 0.25], ["Zr", "2d", "2/3", "1/3", 0.25], ["O", "12i", 0.0027, 0.3742, 0.1444]], "relaxed_in": "r²SCAN", "starting_structure": "a calculated one from the Alexandria database"}, "values": {"band_gap_eV": 3.07, "gap_type": "direct", "valence_top_at": "Γ", "conduction_bottom_at": "Γ", "least_direct_gap_eV": 3.07, "band_gap_with_spin_orbit_eV": 2.89, "least_direct_gap_with_spin_orbit_eV": 2.89}, "ground_state": {"method": "r²SCAN", "program": "dft", "energy_above_hull_meV_per_atom": 82, "band_gap_eV": 1.76, "band_gap_with_spin_orbit_eV": 1.63, "magnetic_order": "none"}, "run_times": {"this_property": ["HSE06 single point with band energies (18 atoms, 48 k-points, bands at 3 k-points): 47 s on 16 vCPUs (AMD EPYC).", "HSE06 single point (18 atoms, 18 k-points): 31 s on 16 vCPUs (Intel Xeon).", "HSE06+SOC single point (18 atoms, 18 k-points): 1.8 min on 16 vCPUs (AMD EPYC).", "Together these used 49 vCPU-minutes."]}}